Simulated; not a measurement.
{"series": "A metal's adatom takes a ligand from the terrace and desorbs (the metal and its face: Ni on NiAl(110); the atoms of that element that it already has: 0; its other ligands, which are O atoms: 0; the atoms of that element on the cell's terrace: 1)", "what_changes": "the element that it takes", "about": "These values are gathered from the members' own records, and the series may have further members that aren't given here. A pair of members is compared in the methods that have both. The methods disagree on it if two put it in opposite orders, each by more than any stated margin, and it's otherwise too close to tell if one is within that margin. Signs are counted likewise. A percentage is null where the mean size is within the margin. Agreement between methods doesn't show that they're right.", "quantities": [{"quantity": "the barrier to the ligand's uptake, from the lowest earlier minimum, in eV", "methods_and_checks": ["Plane-wave PAW DFT on slabs in the DFT code, with no zero-point terms. A learned potential proposed the structures, r²SCAN+rVV10 converged them, and any other method is a single point on those. This sort of step hasn't been checked against measurements. In a related check of 14 measured bonds of H, O, Cl and I atoms to metals, r²SCAN+rVV10 overbound by a mean 12% (28% in the four with a halogen), where RPBE erred by 5%. RPBE has no dispersion term, so can put a state that dispersion binds, as it does a large adsorbed molecule, far too high. The methods' agreement is therefore also counted without it. Each member's path starts from just one arrangement. So a difference of several tenths of an eV, or as much as a barrier itself, may only reflect the side from which the ligand comes, or a missed path."], "members": [{"member": "F", "note": "Its own record lists a doubt. Its path ends 0.17 eV above the lowest adsorbed product found.", "r²SCAN+rVV10": 0.07, "rev-vdW-DF2": 0.16, "RPBE": 0.13}, {"member": "Cl", "note": "Its own record lists a doubt.", "r²SCAN+rVV10": 0.06, "rev-vdW-DF2": 0.01, "RPBE": -0.05}, {"member": "Br", "note": "Its own record lists a doubt.", "r²SCAN+rVV10": 0.08, "rev-vdW-DF2": 0.03, "RPBE": -0.02}], "agreement": {"margin": 0.03, "all methods but RPBE": {"on_each_member's_sign": {"agree": 1, "disagree": 0, "too_close_to_tell": 2}, "on_each_pair's_order": {"agree": 0, "disagree": 0, "too_close_to_tell": 3}}, "all methods": {"on_each_member's_sign": {"agree": 1, "disagree": 1, "too_close_to_tell": 1}, "on_each_pair's_order": {"agree": 0, "disagree": 0, "too_close_to_tell": 3}}, "rev-vdW-DF2 against r²SCAN+rVV10": {"on_each_member's_sign": {"agree": 1, "disagree": 0, "too_close_to_tell": 2}, "on_each_pair's_order": {"agree": 0, "disagree": 0, "too_close_to_tell": 3}, "mean_difference": -0.00333, "mean_absolute_difference_as_percent_of_the_mean_size": 90.5, "mean_absolute_difference_in_changes_between_members_as_percent_of_their_mean_size": null}, "RPBE against r²SCAN+rVV10": {"on_each_member's_sign": {"agree": 1, "disagree": 1, "too_close_to_tell": 1}, "on_each_pair's_order": {"agree": 0, "disagree": 0, "too_close_to_tell": 3}, "mean_difference": -0.05, "mean_absolute_difference_as_percent_of_the_mean_size": 128.6, "mean_absolute_difference_in_changes_between_members_as_percent_of_their_mean_size": null}}}, {"quantity": "the reaction energy of the ligand's uptake, to the lowest adsorbed product found, in eV", "methods_and_checks": ["Plane-wave PAW DFT on slabs in the DFT code, with no zero-point terms. A learned potential proposed the structures, r²SCAN+rVV10 converged them, and any other method is a single point on those. This sort of step hasn't been checked against measurements. In a related check of 14 measured bonds of H, O, Cl and I atoms to metals, r²SCAN+rVV10 overbound by a mean 12% (28% in the four with a halogen), where RPBE erred by 5%. RPBE has no dispersion term, so can put a state that dispersion binds, as it does a large adsorbed molecule, far too high. The methods' agreement is therefore also counted without it."], "members": [{"member": "F", "note": "Its own record lists a doubt.", "r²SCAN+rVV10": -0.23, "rev-vdW-DF2": -0.09, "RPBE": 0.01}, {"member": "Cl", "note": "Its own record lists a doubt.", "r²SCAN+rVV10": -0.44, "rev-vdW-DF2": -0.45, "RPBE": -0.58}, {"member": "Br", "note": "Its own record lists a doubt.", "r²SCAN+rVV10": -0.34, "rev-vdW-DF2": -0.36, "RPBE": -0.49}], "agreement": {"margin": 0.03, "all methods but RPBE": {"on_each_member's_sign": {"agree": 3, "disagree": 0}, "on_each_pair's_order": {"agree": 3, "disagree": 0}}, "all methods": {"on_each_member's_sign": {"agree": 2, "disagree": 0, "too_close_to_tell": 1}, "on_each_pair's_order": {"agree": 3, "disagree": 0}}, "rev-vdW-DF2 against r²SCAN+rVV10": {"on_each_member's_sign": {"agree": 3, "disagree": 0}, "on_each_pair's_order": {"agree": 3, "disagree": 0}, "mean_difference": 0.0367, "mean_absolute_difference_as_percent_of_the_mean_size": 16.8, "mean_absolute_difference_in_changes_between_members_as_percent_of_their_mean_size": 76.2}, "RPBE against r²SCAN+rVV10": {"on_each_member's_sign": {"agree": 2, "disagree": 0, "too_close_to_tell": 1}, "on_each_pair's_order": {"agree": 3, "disagree": 0}, "mean_difference": -0.0167, "mean_absolute_difference_as_percent_of_the_mean_size": 52.5, "mean_absolute_difference_in_changes_between_members_as_percent_of_their_mean_size": 185.7}}}, {"quantity": "the desorption energy of the lowest adsorbed product found, in eV", "methods_and_checks": ["Plane-wave PAW DFT on slabs in the DFT code, with no zero-point terms. A learned potential proposed the structures, r²SCAN+rVV10 converged them, and any other method is a single point on those. This sort of step hasn't been checked against measurements. In a related check of 14 measured bonds of H, O, Cl and I atoms to metals, r²SCAN+rVV10 overbound by a mean 12% (28% in the four with a halogen), where RPBE erred by 5%. RPBE has no dispersion term, so can put a state that dispersion binds, as it does a large adsorbed molecule, far too high. The methods' agreement is therefore also counted without it."], "members": [{"member": "F", "note": "Its own record lists a doubt.", "r²SCAN+rVV10": 4.07, "rev-vdW-DF2": 4.11, "RPBE": 3.26}, {"member": "Cl", "note": "Its own record lists a doubt.", "r²SCAN+rVV10": 3.57, "rev-vdW-DF2": 3.64, "RPBE": 2.75}, {"member": "Br", "note": "Its own record lists a doubt.", "r²SCAN+rVV10": 3.54, "rev-vdW-DF2": 3.62, "RPBE": 2.72}], "agreement": {"margin": 0.03, "all methods but RPBE": {"on_each_member's_sign": {"agree": 3, "disagree": 0}, "on_each_pair's_order": {"agree": 2, "disagree": 0, "too_close_to_tell": 1}}, "all methods": {"on_each_member's_sign": {"agree": 3, "disagree": 0}, "on_each_pair's_order": {"agree": 2, "disagree": 0, "too_close_to_tell": 1}}, "rev-vdW-DF2 against r²SCAN+rVV10": {"on_each_member's_sign": {"agree": 3, "disagree": 0}, "on_each_pair's_order": {"agree": 2, "disagree": 0, "too_close_to_tell": 1}, "mean_difference": 0.0633, "mean_absolute_difference_as_percent_of_the_mean_size": 1.7, "mean_absolute_difference_in_changes_between_members_as_percent_of_their_mean_size": 7.5}, "RPBE against r²SCAN+rVV10": {"on_each_member's_sign": {"agree": 3, "disagree": 0}, "on_each_pair's_order": {"agree": 2, "disagree": 0, "too_close_to_tell": 1}, "mean_difference": -0.817, "mean_absolute_difference_as_percent_of_the_mean_size": 21.9, "mean_absolute_difference_in_changes_between_members_as_percent_of_their_mean_size": 1.9}}}, {"quantity": "the reaction energy, to the product in the gas, in eV", "methods_and_checks": ["Plane-wave PAW DFT on slabs in the DFT code, with no zero-point terms. A learned potential proposed the structures, r²SCAN+rVV10 converged them, and any other method is a single point on those. This sort of step hasn't been checked against measurements. In a related check of 14 measured bonds of H, O, Cl and I atoms to metals, r²SCAN+rVV10 overbound by a mean 12% (28% in the four with a halogen), where RPBE erred by 5%. RPBE has no dispersion term, so can put a state that dispersion binds, as it does a large adsorbed molecule, far too high. The methods' agreement is therefore also counted without it."], "members": [{"member": "F", "note": "Its own record lists a doubt.", "r²SCAN+rVV10": 3.84, "rev-vdW-DF2": 4.02, "RPBE": 3.26}, {"member": "Cl", "note": "Its own record lists a doubt.", "r²SCAN+rVV10": 3.13, "rev-vdW-DF2": 3.19, "RPBE": 2.18}, {"member": "Br", "note": "Its own record lists a doubt.", "r²SCAN+rVV10": 3.2, "rev-vdW-DF2": 3.26, "RPBE": 2.23}], "agreement": {"margin": 0.03, "all methods but RPBE": {"on_each_member's_sign": {"agree": 3, "disagree": 0}, "on_each_pair's_order": {"agree": 3, "disagree": 0}}, "all methods": {"on_each_member's_sign": {"agree": 3, "disagree": 0}, "on_each_pair's_order": {"agree": 3, "disagree": 0}}, "rev-vdW-DF2 against r²SCAN+rVV10": {"on_each_member's_sign": {"agree": 3, "disagree": 0}, "on_each_pair's_order": {"agree": 3, "disagree": 0}, "mean_difference": 0.1, "mean_absolute_difference_as_percent_of_the_mean_size": 2.9, "mean_absolute_difference_in_changes_between_members_as_percent_of_their_mean_size": 16.9}, "RPBE against r²SCAN+rVV10": {"on_each_member's_sign": {"agree": 3, "disagree": 0}, "on_each_pair's_order": {"agree": 3, "disagree": 0}, "mean_difference": -0.833, "mean_absolute_difference_as_percent_of_the_mean_size": 24.6, "mean_absolute_difference_in_changes_between_members_as_percent_of_their_mean_size": 54.9}}}]}